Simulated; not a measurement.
{"formula": "Mg3VI8", "space_group": "R-3m", "property": "relaxed structure and formation energy", "method": {"name": "r²SCAN+U+rVV10 (U = 1 eV on V)", "program": "our DFT code", "known_error": "On oxides and halides with a U in our tests, it missed measured formation enthalpies by 0.03 eV per atom and volumes by 2% on average. Its competing phases and elements may have used any of our builds. Put on one zero, their energies agreed within 0.13 meV per atom in nine of ten, but about one magnetic run in fifty ended in another state."}, "notes": ["A learned potential took the relaxation's first steps, and DFT finished it. No distortion of lower symmetry was looked for, except any that an order of spins or orbitals brings, so the crystal may be unstable against one.", "The values with spin–orbit coupling rest on a further run, with no atom moved and the spins started along c. All the others leave it out. In our tests on six compounds, our DFT code and VASP differed by 0.01 eV per atom on average in the coupling's effect on the formation energy.", "The hull is built from a list of measured and predicted phases of these elements, in the same method. Most of those were relaxed by a learned potential and then loosely by DFT, which in a few left the potential's cell as it was.", "The energies of the metals with a U, and of O₂, F₂ and Cl₂, each have a shift that is fitted to measured formation enthalpies.", "A label such as I1 counts that element's sites, in the structure's order.", "The formation energy is relative to hcp Mg, V's fitted energy and solid I₂.", "Its gap is called direct or indirect in the zone of the magnetic cell, which is twice as large as the crystal's primitive cell and folds its bands.", "In our tests on five chlorides and bromides, the gap in r²SCAN with a U was up to 1.5 eV too narrow.", "r²SCAN+U+rVV10 can choose the wrong magnetic order, or give one to a crystal that really has none."], "values": {"formation_energy_eV_per_atom": -1.11, "energy_above_hull_meV_per_atom": 1, "band_gap_eV": 2.98, "gap_is_direct": true, "least_direct_gap_eV": 2.98, "density_g_per_cm3": 4.64, "volume_Å3_per_atom": 33.94, "magnetic_order": "antiferromagnetic", "kind_of_order_is_decided_in_this_method": true, "net_moment_μB_per_formula_unit": 0.0, "formation_energy_with_spin_orbit_eV_per_atom": -1.092, "band_gap_with_spin_orbit_eV": 2.95, "dimensions_of_bonding": 2, "is_polar": false, "nearest_neighbours_Å": {"V–I": 2.88, "Mg–I": 2.92}, "neighbours": {"Mg": "6 I at 2.92 Å [MgI₆ octahedron]", "V": "6 I at 2.88 Å [VI₆ octahedron]", "I1": "3 Mg at 2.92 Å", "I2": "1 V at 2.88 Å and 2 Mg at 2.92 Å"}, "lowest_mixture_of_other_formulas": [{"formula": "Mg2VI6", "space_group": "P-31m", "share_of_atoms": 0.75, "formation_energy_eV_per_atom": -1.074, "structure_is_by_analogy": true}, {"formula": "MgI2", "space_group": "P-3m1", "share_of_atoms": 0.25, "formation_energy_eV_per_atom": -1.223, "structure_is_from": "the Materials Project"}], "energy_above_that_mixture_meV_per_atom": 1}, "structure": {"cell": {"a": 8.272, "c": 20.619}, "sites": [["Mg", "9d", 0.5, 0, 0.5], ["V", "3b", 0, 0, 0.5], ["I", "6c", 0, 0, 0.2478], ["I", "18h", 0.1645, 0.8355, 0.58]], "relaxed_in": "r²SCAN+U+rVV10 (U = 1 eV on V)", "before_relaxation": {"source": "a calculated one from the Alexandria database", "space_group": "C2/m", "cell": {"a": 14.47, "b": 8.352, "c": 9.209, "beta": 122.66}, "sites": [["Mg", "2a", 0, 0, 0], ["Mg", "4e", 0.25, 0.25, 0], ["V", "2b", 0, 0.5, 0], ["I", "4i", 0.2413, 0, 0.2176], ["I", "4i", 0.265, 0, 0.7889], ["I", "8j", 0.0087, 0.2564, 0.7889]]}}, "notes_on_the_results": {"notes": ["The crystal's relaxation began in space group C2/m with 12 atoms in the primitive cell, and ended within 0.03 Å of the higher symmetry of space group R-3m.", "Through its 6 I, Mg shares edges with 4 Mg and 2 V. Through its 6 I, V shares edges with 6 Mg.", "The strongest bonds, judged by their lengths, form layers, and the shortest contact between those is I–I at 4.26 Å.", "No other structure of this formula was found to lie lower.", "The spins lie 8.3 Å or more apart and hardly couple, so they would be paramagnetic at all but the lowest temperatures.", "Occupations of the d shells' natural orbitals, out of 1 for each spin, with U = 1 eV on V: V, majority 0.99 × 3, 0.19 × 2 and minority 0.14 × 2, 0.03 × 3."]}, "run_times": {"relaxation_and_ground_state": ["The learned potential PET-OMat, first guess at the structure, which DFT may not use (12 atoms): 8 s on 4 vCPUs (AMD EPYC).", "Our DFT code, r²SCAN+U+rVV10 single point, 5 runs (12 atoms): from 12 s (24 k-points, light settings) to 31 s (30 k-points, spin-polarised, light settings) on 4 vCPUs (Intel Xeon), summing to 1.7 min.", "Our DFT code, r²SCAN+U+rVV10 single point, 8 runs (spin-polarised, light settings): from 10 s (12 atoms, 4×4×4 k-mesh) to 34 s (24 atoms, 32 k-points) on 16 vCPUs (Intel Xeon), summing to 2.9 min.", "Our DFT code, r²SCAN+U+rVV10 relaxation, 6 runs (spin-polarised): from 17 s (12 atoms, 24 k-points, 4 steps) to 66 s (24 atoms, 18 k-points, 5 steps) on 16 vCPUs (Intel Xeon), summing to 3.6 min.", "Our DFT code, r²SCAN+U+rVV10 single point with band energies, 3 runs (24 atoms, spin-polarised): from 17 s (8 k-points, bands at 10 k-points) to 2.6 min (60 k-points, bands at 59 k-points) on 16 vCPUs (Intel Xeon), summing to 5.2 min.", "Our DFT code, r²SCAN+U+rVV10+SOC single point with band energies (24 atoms, 8 k-points, bands at 10 k-points): 95 s on 16 vCPUs (Intel Xeon).", "Together these used 3.6 vCPU-hours."]}}